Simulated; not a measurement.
{"formula": "La6As2TeSe3", "space_group": "C2/m", "property": "orbital make-up of the electronic states", "method": {"name": "r²SCAN+rVV10, with Löwdin's projections of the states", "program": "our DFT code", "known_error": "In our tests on 61 crystals, our DFT code and VASP agreed within 0.05 eV on a centre and 1 point on a share nine times in ten, but another choice of orbitals often changes a share by 10 to 60% of itself, and typically moves a centre by 0.1 eV, or by 0.3 for an early metal's d and 0.7 for a metal's p."}, "notes": ["Our DFT code projects the states on free atoms' orbitals, made orthogonal by Löwdin's method, and our own script averages over energy, so counts and shares are approximate.", "A shell's centre is the mean energy of the middle 80% of its filled states, over all its element's atoms, and its marks are the means around their 10% and 90% points. Its count includes its share of the bonds, so a formally empty shell has one too.", "Energies are from the Fermi level, and states are counted down to −12 eV, or −17 for La 5d, As 4s, As 4p, Te 5s, Te 5p and Se 4p. A shell may have gaps between its marks, so its centre is a mean and needn't be a level. Weight in a distant band can pull a mark far out, and the centre too.", "Densities of states are of both spins, and are converged to about 5%, except beside narrow peaks and in dips. Those at the Fermi level are averaged over about 0.1 eV, so beside a steep edge they take in its tail.", "The rest of the states lies in shells that aren't named, such as most elements' outer s, or in no orbital, as between the atoms. Most metals' empty p shells aren't projected on, so their neighbours' counts and shares take in part of that weight.", "The d shell of La is wide enough to take in part of the neighbours' states, so its weight in the filled states and at the Fermi level can be too high.", "The f shell of La is empty in the free atom, so its count is mixed in from other states, and its weight in the filled states and at the Fermi level depends much on the projection.", "These states are calculated without spin–orbit coupling, which would split Se 4p and Te 5p."], "values": {"filled_shells": {"La 5d": {"electrons_per_atom": 2.1, "centre_eV": null, "lower_mark_eV": null, "upper_mark_eV": -0.4}, "La 4f": {"electrons_per_atom": 0.2, "centre_eV": -2.33, "lower_mark_eV": -4.5, "upper_mark_eV": -0.2}, "As 4s": {"electrons_per_atom": 1.5, "centre_eV": -10.66, "lower_mark_eV": -10.7, "upper_mark_eV": -10.6}, "As 4p": {"electrons_per_atom": 3.7, "centre_eV": -2.68, "lower_mark_eV": -3.5, "upper_mark_eV": -2.4}, "Te 5s": {"electrons_per_atom": 1.5, "centre_eV": -12.2, "lower_mark_eV": -12.3, "upper_mark_eV": -12.1}, "Te 5p": {"electrons_per_atom": 4.3, "centre_eV": -3.94, "lower_mark_eV": -5.0, "upper_mark_eV": -3.2}, "Se 4p": {"electrons_per_atom": 4.5, "centre_eV": -4.35, "lower_mark_eV": -5.0, "upper_mark_eV": -3.3}}, "states_at_the_fermi_level_per_eV_per_atom": 0.42, "mean_states_per_eV_per_atom_in_ranges_from_the_fermi_level": {"−1.5 to 0 eV": 0.22, "−0.3 to 0 eV": 0.37, "0 to 0.3 eV": 0.55, "0 to 1.5 eV": 1.14}, "shares_at_the_fermi_level_percent": {"La 5d": 73, "La 4f": 15, "Se 4p": 3, "As 4p": 3, "Te 5p": 1, "the rest": 5}, "states_at_the_fermi_level_per_eV_per_atom_of_its_element": {"La 5d": 0.62, "La 4f": 0.13, "As 4s": 0.001, "As 4p": 0.07, "Te 5s": 0.002, "Te 5p": 0.057, "Se 4p": 0.054}}, "structure": {"cell": {"a": 19.01, "b": 4.363, "c": 8.751, "beta": 102.92}, "sites": [["La", "4i", 0.1694, 0, 0.5787], ["La", "4i", 0.1729, 0, 0.0947], ["La", "4i", 0.4962, 0, 0.7336], ["As", "4i", 0.333, 0, 0.6667], ["Te", "2a", 0, 0, 0], ["Se", "2c", 0, 0, 0.5], ["Se", "4i", 0.3365, 0, 0.167]], "relaxed_in": "r²SCAN+rVV10", "starting_structure": "a calculated one from the Alexandria database"}, "ground_state": {"method": "r²SCAN+rVV10", "program": "our DFT code", "energy_above_hull_meV_per_atom": 17, "magnetic_order": "none"}, "notes_on_the_results": {"notes": ["Part of La 5d lies far down, among the s bands, which pull its lower mark down to −8.7 eV, and can pull its centre too, which comes out at −3.15 eV, so neither is given as a value.", "Within 1.5 eV of the Fermi level the density of states, per eV and atom and averaged over about 0.1 eV, is highest (5.08) at the upper end of that range. Unaveraged, it is under 0.002, as in a gap or a very light band, from about −2.03 to −1.48 eV."]}, "run_times": {"this_property": ["Our DFT code, r²SCAN+rVV10 single point with density of states (12 atoms, 324 k-points, 2,048-point k-mesh for the density of states): 2.6 min on 16 vCPUs (AMD EPYC)."]}}